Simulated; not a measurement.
{"formula": "ScCo2B6", "space_group": "Immm", "property": "orbital make-up of the electronic states", "method": {"name": "r²SCAN, with Löwdin's projections of the states", "program": "our DFT code", "known_error": "In our tests on 61 crystals, our DFT code and VASP agreed within 0.05 eV on a centre and 1 point on a share nine times in ten, but another choice of orbitals often changes a share by 10 to 60% of itself, and typically moves a centre by 0.1 eV, or by 0.3 for an early metal's d and 0.7 for a metal's p."}, "notes": ["Our DFT code projects the states on free atoms' orbitals, made orthogonal by Löwdin's method, and our own script averages over energy, so counts and shares are approximate.", "A shell's centre is the mean energy of the middle 80% of its filled states, over all its element's atoms, and its marks are the means around their 10% and 90% points. Its count includes its share of the bonds, so a formally empty shell has one too.", "Energies are from the Fermi level, and states are counted down to −12 eV, or −17 for Sc 3d and B 2p. A shell may have gaps between its marks, so its centre is a mean and needn't be a level. Weight in a distant band can pull a mark far out, and the centre too.", "Densities of states are of both spins, and are converged to about 5%, except beside narrow peaks and in dips. Those at the Fermi level are averaged over about 0.1 eV, so beside a steep edge they take in its tail.", "The rest of the states lies in shells that aren't named, such as most elements' outer s, or in no orbital, as between the atoms. Most metals' empty p shells aren't projected on, so their neighbours' counts and shares take in part of that weight.", "The d shell of Sc is wide enough to take in part of the neighbours' states, so its weight in the filled states and at the Fermi level can be too high.", "The remaining notes are on the crystal's structure and ground state.", "r²SCAN puts the magnetic metals Cr, Fe and Co too low in energy beside many of their compounds, so one that has been made can seem unstable, most of all where that element is among its competing phases."], "values": {"filled_shells": {"Sc 3d": {"electrons_per_atom": 1.8, "centre_eV": -3.7, "lower_mark_eV": -9.2, "upper_mark_eV": -0.8}, "Co 3d": {"electrons_per_atom": 7.8, "centre_eV": -2.86, "lower_mark_eV": -6.0, "upper_mark_eV": -0.8}, "B 2p": {"electrons_per_atom": 2.6, "centre_eV": -5.7, "lower_mark_eV": -10.7, "upper_mark_eV": -1.9}}, "states_at_the_fermi_level_per_eV_per_atom": 0.3, "mean_states_per_eV_per_atom_in_ranges_from_the_fermi_level": {"−1.5 to 0 eV": 0.4, "−0.3 to 0 eV": 0.31, "0 to 0.3 eV": 0.33, "0 to 1.5 eV": 0.29}, "shares_at_the_fermi_level_percent": {"Co 3d": 56, "B 2p": 29, "Sc 3d": 13, "the rest": 3}, "states_at_the_fermi_level_per_eV_per_atom_of_its_element": {"Sc 3d": 0.34, "Co 3d": 0.76, "B 2p": 0.13}}, "structure": {"cell": {"a": 3.07, "b": 5.84, "c": 8.364}, "sites": [["Sc", "2a", 0, 0, 0], ["Co", "4j", 0.5, 0, 0.3484], ["B", "4h", 0, 0.1568, 0.5], ["B", "8l", 0, 0.2433, 0.3072]], "relaxed_in": "r²SCAN", "starting_structure": "a calculated one from the Alexandria database"}, "ground_state": {"method": "r²SCAN", "program": "our DFT code", "energy_above_hull_meV_per_atom": 80, "magnetic_order": "none"}, "notes_on_the_results": {"notes": ["Within 1.5 eV of the Fermi level the density of states, per eV and atom and averaged over about 0.1 eV, is highest (0.67) at the lower end of that range. Within 1.5 eV of the Fermi level it is lowest (0.22) at +1.10 eV."]}, "run_times": {"this_property": ["Our DFT code, r²SCAN single point with density of states (9 atoms, 13×13×13 k-mesh, 24×24×24 k-mesh for the density of states): 79 s on 16 vCPUs (Intel Xeon)."]}}